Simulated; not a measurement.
{"formula": "FeCo2", "space_group": "C2/m", "property": "Bader charges", "method": {"name": "r²SCAN, with Bader's analysis of the density", "program": "our DFT code", "known_error": "In our tests on over 100 crystals, our DFT code's and VASP's mean charges of an element differed by 0.01 e in the median, and by about 0.3 e at most, in perchlorates, where our DFT code's match a calculation with all the electrons."}, "notes": ["Sites are numbered by element in the order of the structure's list, and are given only where an element's atoms differ by 0.05 e or more.", "A Bader charge is not an oxidation state: in a salt it's usually smaller, and in an alloy it also counts how the atoms share the space.", "Our own script averages the atoms' charges, and gives any maximum of the density on a bond between two like atoms of a non-metal or metalloid to those atoms.", "Electrons between the atoms, as in an electride, count as an atom's unless the density has a maximum there.", "The remaining notes are on the crystal's structure and ground state.", "r²SCAN puts the magnetic metals Cr, Fe and Co too low in energy beside many of their compounds, so one that has been made can seem unstable, most of all where that element is among its competing phases.", "r²SCAN can give a metal moments that are too large, or that the real one lacks, and can choose the wrong order."], "caution": "The crystal's structure or ground state is in some doubt; see the notes after the results.", "structure": {"cell": {"a": 8.948, "b": 2.814, "c": 5.656, "beta": 108.7}, "sites": [["Fe", "4i", 0.1644, 0, 0.0857], ["Co", "4i", 0.1685, 0, 0.5846], ["Co", "4i", 0.5018, 0, 0.7496]], "relaxed_in": "r²SCAN", "starting_structure": "a calculated one from the Alexandria database"}, "values": {"mean_charges_e": {"Fe": 0.2, "Co": -0.1}, "charges_of_unlike_sites_e": {"Co1": -0.07, "Co2": -0.13}, "mean_basin_volumes_Å3": {"Fe": 10.9, "Co": 11.4}}, "ground_state": {"method": "r²SCAN", "program": "our DFT code", "energy_above_hull_meV_per_atom": 38, "magnetic_order": "ferromagnetic"}, "notes_on_the_results": {"notes": ["The remaining notes are on the crystal's structure and ground state.", "Another structure of this formula, one from Alexandria in space group P4/mmm, lies 27 meV per atom below the crystal."]}, "run_times": {"this_property": ["Our DFT code, r²SCAN single point with Bader charges (6 atoms, 1,470 k-points, spin-polarised): 93 s on 16 vCPUs (Intel Xeon)."]}}